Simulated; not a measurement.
{"formula": "Sc6RhPd5", "space_group": "Cmmm", "property": "plasma frequency and Fermi velocity", "method": {"name": "r²SCAN", "program": "The DFT code and BoltzTraP2 26.3.1", "known_error": "In our tests on 28 metals, its plasma frequencies missed the measured ones by 13% in the median and were mostly too high, most of all in the magnets Fe and FeSn, at 1.7 and 2.6 times the measured."}, "notes": ["BoltzTraP2 interpolated the bands from 1134 irreducible k-points. The sums over the Fermi surface are at 300 K, without spin–orbit coupling. The plasma frequency is Drude's, unscreened. All electrons are taken to have one mean free path λ, which isn't calculated. Correlations that make electrons heavier are left out."], "structure": {"cell": {"a": 4.637, "b": 13.904, "c": 6.57}, "sites": [["Sc", "4k", 0, 0, 0.2452], ["Sc", "8n", 0, 0.3355, 0.2475], ["Rh", "2b", 0.5, 0, 0], ["Pd", "2c", 0.5, 0, 0.5], ["Pd", "4i", 0, 0.1671, 0], ["Pd", "4j", 0, 0.1674, 0.5]], "relaxed_in": "r²SCAN", "starting_structure": "a calculated one from the Alexandria database"}, "values": {"plasma_frequency_eV": 5.9, "rms_fermi_velocity_1e5_m_per_s": 6.44, "resistivity_times_mean_free_path_1e-16_ohm_m2": 9.36, "lowest_plasma_frequency_eV": 5.76, "highest_plasma_frequency_eV": 6.01, "resistivity_times_mean_free_path_along_best_axis_1e-16_ohm_m2": 8.98, "resistivity_times_mean_free_path_along_worst_axis_1e-16_ohm_m2": 9.86}, "ground_state": {"method": "r²SCAN", "program": "dft", "energy_above_hull_meV_per_atom": 6, "magnetic_order": "none"}, "notes_on_the_results": {"notes": ["The plasma frequency is 6.01 eV along c, 5.92 along a and 5.76 along b, with a root mean square of 5.90. On their own k-mesh, these sums have 0.57 states per eV and atom at the Fermi level.", "The resistivity times λ is 8.98 × 10⁻¹⁶ Ω m² along c, 9.29 along a and 9.86 along b, with a harmonic mean of 9.36."]}, "run_times": {"this_property": ["r²SCAN single point with band energies, 8 runs (12 atoms, 192 k-points): from 11 s (bands at 72 k-points) to 23 s (bands at 567 k-points) on 16 vCPUs (AMD EPYC), summing to 2.3 min.", "BoltzTraP2, band interpolation and Boltzmann transport, 4 runs (12 atoms, 8 bands): from 7 s (72 irreducible k-points) to 15 s (1,134 irreducible k-points) on 4 vCPUs (AMD EPYC), summing to 40 s.", "Together these used 40 vCPU-minutes."]}}